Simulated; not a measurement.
{"formula": "La8CoGa2", "space_group": "C2/m", "property": "Bader charges", "method": {"name": "r²SCAN, with Bader's analysis of the density", "program": "our DFT code", "known_error": "In our tests on over 100 crystals, our DFT code's and VASP's mean charges of an element differed by 0.01 e in the median, and by about 0.3 e at most, in perchlorates, where our DFT code's match a calculation with all the electrons."}, "notes": ["Sites are numbered by element in the order of the structure's list, and are given only where an element's atoms differ by 0.05 e or more.", "A Bader charge is not an oxidation state: in a salt it's usually smaller, and in an alloy it also counts how the atoms share the space.", "Our own script averages the atoms' charges, and gives any maximum of the density on a bond between two like atoms of a non-metal or metalloid to those atoms.", "Electrons between the atoms, as in an electride, count as an atom's unless the density has a maximum there.", "The remaining notes are on the crystal's structure and ground state.", "r²SCAN puts the magnetic metals Cr, Fe and Co too low in energy beside many of their compounds, so one that has been made can seem unstable, most of all where that element is among its competing phases.", "r²SCAN can give a metal moments that are too large, or that the real one lacks, and can choose the wrong order."], "structure": {"cell": {"a": 19.364, "b": 5.13, "c": 6.9, "beta": 106.5}, "sites": [["La", "4i", 0.0889, 0, 0.4405], ["La", "4i", 0.1564, 0, 0.9655], ["La", "4i", 0.2875, 0, 0.7108], ["La", "4i", 0.483, 0, 0.2024], ["Co", "2a", 0, 0, 0], ["Ga", "4i", 0.3213, 0, 0.2828]], "relaxed_in": "r²SCAN", "starting_structure": "a calculated one from the Alexandria database"}, "values": {"mean_charges_e": {"La": 0.66, "Co": -1.74, "Ga": -1.76}, "charges_of_unlike_sites_e": {"La1": 0.58, "La2": 0.72, "La3": 0.77, "La4": 0.56}, "mean_basin_volumes_Å3": {"La": 29.3, "Co": 28.2, "Ga": 33.0}}, "ground_state": {"method": "r²SCAN", "program": "our DFT code", "energy_above_hull_meV_per_atom": 37, "magnetic_order": "ferromagnetic"}, "run_times": {"this_property": ["Our DFT code, r²SCAN single point with Bader charges (11 atoms, 288 k-points, spin-polarised): 79 s on 16 vCPUs (AMD EPYC)."]}}